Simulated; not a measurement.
{"material": "amorphous SiO₂/largely crystalline HfO₂ with an oxide layer of 75% Ge and 25% Pa", "family": "dipole layers between amorphous silica and largely crystalline hafnia", "design": {"dopant": "Pa", "codopant": "Ge", "share": 75}, "added_cations_1e14_per_cm2": {"Ge": 5.44, "Pa": 1.81}, "method": "Learned potentials made this structure. NEP89 quenched the two films, and PET-MAD relaxed them, and then, with every mass set to 25 u, melted the middle of the stack at 5000 K, held it at 3200 K for 4.5 ps, cooled it to 1400 K in 9 ps and then to 100 K, and relaxed it. r²SCAN at 500 eV (PAW, Γ point, dipole correction) then relaxed it for up to 12 steps, towards 0.12 eV/Å. Atoms tagged 0 stayed where the potentials put them, and those tagged 2 moved as one body. The undoped stacks' and crystalline oxides' values were calculated beforehand in the DFT code, with the same PAW files. A threshold shift is the vacuum step of a blank, which is the same stack with a layer of HfO₂, less this stack's.", "check_against_measurements": "This method missed its check: for six elements, differences between mean shifts were 0.32 V off, where 0.25 was allowed and predicting no change gives 0.44. That supports a large change's direction, and not its size. The other quantities are unchecked. No measured shift was compared for Ge. No measured shift was compared for Pa.", "limits": "There is no silicon channel, gate metal or fixed charge, and the layer was put at the interface by hand. The potentials have no explicit long-range electrostatics. PET-MAD's energies favour large dipoles more than r²SCAN's do, so it probably exaggerates differences between layers. The slab's free faces can set its gap. The melt's height is fixed by an assumed volume for each oxide, which the added thickness mostly repeats.", "note": "This is one small glass. Its step scatters from glass to glass by 0.6 to 1.2 V, depending on the layer, so only the mean of many is a prediction. A state's shares are as the DFT code divides it among the atoms, and another division would give other shares.", "zero_of_the_shifts": "The blank only adds HfO₂ to HfO₂, which should shift nothing, yet its vacuum step lies 0.26 ± 0.05 V from that of the stack with no layer, for an unknown cause. So the zero of these shifts is unsure by about that much, and those from the blank were mostly more negative than the measured ones. This layer's mean shift is negative from the blank and positive from the stack with no layer, so the calculation doesn't show which way it moves a threshold.", "threshold_shift_of_all_cells_V": {"mean": -0.126, "standard_error": 0.066, "cells": 125, "mean_from_the_stack_with_no_layer": 0.135}, "r2SCAN": {"vacuum_step_hafnia_less_silica_eV": -1.094, "slab_gap_eV": 2.841, "highest_filled_state_shares": {"Si": 0.0, "O": 0.96, "Hf": 0.04, "Ge": 0.0, "Pa": 0.0}, "lowest_empty_state_shares": {"Si": 0.0, "O": 0.12, "Hf": 0.02, "Ge": 0.0, "Pa": 0.87}, "threshold_shift_V": -0.278, "largest_force_left_eV_per_angstrom": 0.431, "dopants": {"Ge": {"effective_coordination_number": 3.96, "oxygen_bond_angstrom": 1.754, "share_of_its_oxygens_on_Si": 0.43, "share_of_its_oxygens_on_Hf": 0.38}, "Pa": {"effective_coordination_number": 5.14, "oxygen_bond_angstrom": 2.176, "share_of_its_oxygens_on_Si": 0.0, "share_of_its_oxygens_on_Hf": 0.91}}, "Si_O_Si_bridges": 41, "oxygens_on_one_Si": 14, "O_O_bonds": 0}, "structure_from_the_learned_potentials": {"cell_angstrom": [10.5, 10.5, 29.0], "elements": "Si Si Si O Si O Si O O O O Si Si Si Si O O Si O Si Si O O Si O Si O O Si O O Si O Si O Si Si O Si Si Si O O O O O O O O Si O O O O Si O O O O O O O O O O O O O O O O O O Hf Hf O O O O O O O O O Hf O O O O O O O O Hf O O O Hf O Hf O O Hf O Hf Hf Hf O O O Hf O O Hf Hf O O Hf O O Hf Hf O O O Hf Hf O O Hf Hf O Hf O O O O Hf Hf O O Hf O O Ge Ge Ge Ge O O Ge O O O O O O Pa O O Ge O O O O O Pa O O", "tags": "1011110001110111010111011010011010000100011100000101010010010000010101112111121121112221222121112212112211222222221122221121211112112121121212211111111111111111111111111", "positions_angstrom": [[4.507, 6.371, 10.265], [4.583, 10.281, 6.025], [5.754, 6.918, 12.659], [2.967, 5.439, 12.844], [0.866, 8.756, 11.267], [9.06, 5.373, 12.586], [7.96, 3.932, 8.41], [3.571, 0.845, 5.267], [2.392, 4.998, 7.529], [2.818, 3.63, 10.634], [5.74, 7.06, 9.472], [8.349, 7.998, 16.305], [2.43, 1.911, 5.784], [3.54, 10.282, 11.125], [4.379, 3.322, 10.225], [3.124, 0.718, 9.842], [4.439, 0.126, 7.628], [2.257, 4.187, 12.078], [9.932, 1.533, 7.283], [10.252, 6.036, 11.724], [9.188, 0.421, 11.144], [6.647, 8.243, 12.518], [4.771, 2.489, 8.805], [6.38, 9.703, 11.843], [8.087, 4.002, 10.071], [3.667, 1.329, 8.429], [3.037, 6.568, 9.658], [2.744, 3.464, 5.356], [8.448, 7.494, 6.582], [9.482, 3.35, 14.621], [6.103, 0.218, 13.038], [3.612, 7.319, 6.312], [4.398, 10.296, 17.979], [7.721, 10.218, 5.843], [0.664, 5.128, 5.663], [2.115, 6.365, 8.36], [6.062, 6.389, 8.05], [5.0, 2.583, 11.547], [2.249, 4.91, 5.904], [8.604, 1.15, 8.137], [9.87, 1.815, 5.679], [4.949, 4.813, 10.092], [2.428, 9.125, 11.315], [0.497, 8.512, 9.709], [9.361, 3.34, 5.342], [0.924, 1.578, 5.214], [7.606, 2.42, 7.952], [9.434, 7.773, 7.859], [8.337, 8.736, 5.541], [10.126, 7.268, 9.184], [4.711, 6.505, 7.19], [4.038, 4.331, 15.239], [7.852, 10.403, 7.456], [10.38, 9.96, 11.682], [9.651, 4.77, 6.085], [9.295, 4.494, 7.658], [0.631, 6.089, 8.815], [6.132, 10.405, 5.498], [3.072, 6.178, 5.256], [9.35, 6.566, 10.423], [4.128, 8.732, 5.726], [7.008, 7.414, 7.275], [8.808, 6.131, 5.751], [6.715, 4.896, 8.04], [2.352, 7.602, 7.321], [7.772, 10.129, 11.166], [8.712, 0.802, 5.1], [5.064, 9.745, 10.873], [2.51, 1.845, 7.411], [9.222, 0.901, 9.601], [7.019, 3.996, 15.828], [0.804, 4.782, 11.668], [8.617, 1.655, 23.827], [6.261, 4.571, 18.631], [8.725, 10.374, 19.853], [4.503, 9.738, 15.346], [8.256, 0.897, 14.514], [8.586, 3.406, 21.872], [8.375, 4.973, 18.196], [9.554, 9.126, 16.262], [0.932, 8.641, 23.9], [4.643, 8.788, 20.165], [4.543, 1.677, 20.136], [6.748, 6.356, 19.677], [4.741, 5.143, 22.357], [8.62, 8.647, 23.836], [8.584, 10.394, 21.88], [5.596, 5.999, 17.358], [5.861, 3.396, 22.06], [3.371, 1.647, 23.839], [8.589, 6.905, 21.871], [9.426, 2.68, 17.405], [0.616, 6.899, 22.071], [3.055, 3.301, 19.711], [3.358, 7.162, 18.259], [9.778, 5.206, 20.281], [3.372, 8.638, 23.827], [7.33, 6.896, 23.453], [0.452, 1.217, 15.85], [9.997, 5.151, 22.358], [9.413, 1.73, 12.07], [0.899, 3.434, 19.208], [7.325, 3.401, 23.453], [3.337, 6.876, 21.879], [8.738, 6.733, 19.513], [3.27, 10.367, 19.774], [9.997, 8.646, 22.37], [3.331, 10.4, 21.882], [3.332, 3.387, 21.873], [3.37, 5.134, 23.833], [9.997, 1.648, 22.365], [0.93, 1.649, 23.895], [0.927, 5.149, 23.891], [7.328, 10.398, 23.461], [6.317, 10.433, 14.971], [4.676, 4.584, 19.912], [0.609, 3.398, 22.074], [2.081, 10.394, 23.47], [6.181, 8.644, 23.884], [0.61, 10.396, 22.087], [9.381, 3.4, 19.424], [9.141, 0.798, 16.399], [6.176, 5.147, 23.882], [5.192, 3.027, 17.461], [8.617, 5.155, 23.824], [8.949, 4.583, 16.14], [5.969, 1.344, 18.492], [9.823, 0.102, 18.206], [6.94, 0.897, 16.73], [2.08, 6.89, 23.464], [1.951, 6.022, 17.273], [1.652, 9.397, 19.522], [4.74, 1.648, 22.362], [9.563, 8.566, 20.098], [6.178, 1.654, 23.886], [9.644, 1.603, 20.312], [6.888, 10.294, 19.304], [4.748, 8.642, 22.36], [0.546, 8.968, 17.954], [5.856, 10.397, 22.076], [0.322, 6.988, 18.068], [2.081, 3.394, 23.461], [5.862, 6.893, 22.062], [7.224, 2.769, 19.196], [8.647, 2.316, 13.521], [7.764, 4.528, 11.731], [3.372, 10.391, 16.45], [4.138, 2.058, 13.013], [4.475, 7.096, 11.684], [2.45, 1.539, 18.816], [3.652, 5.827, 14.407], [8.766, 6.531, 15.761], [7.329, 3.199, 12.782], [7.125, 8.715, 15.517], [5.201, 2.051, 14.503], [7.905, 7.872, 17.902], [5.15, 6.698, 14.15], [5.313, 7.675, 18.468], [3.456, 0.528, 12.568], [0.554, 7.399, 12.145], [5.406, 3.389, 15.715], [2.552, 6.588, 15.492], [6.476, 5.622, 12.065], [2.801, 4.281, 17.894], [2.601, 2.968, 13.142], [0.563, 4.639, 16.472], [1.391, 2.652, 17.016], [1.997, 9.39, 16.718], [3.072, 1.575, 16.145]]}, "structure_after_r2SCAN": {"cell_angstrom": [10.5, 10.5, 29.0], "elements": "Si Si Si O Si O Si O O O O Si Si Si Si O O Si O Si Si O O Si O Si O O Si O O Si O Si O Si Si O Si Si Si O O O O O O O O Si O O O O Si O O O O O O O O O O O O O O O O O O Hf Hf O O O O O O O O O Hf O O O O O O O O Hf O O O Hf O Hf O O Hf O Hf Hf Hf O O O Hf O O Hf Hf O O Hf O O Hf Hf O O O Hf Hf O O Hf Hf O Hf O O O O Hf Hf O O Hf O O Ge Ge Ge Ge O O Ge O O O O O O Pa O O Ge O O O O O Pa O O", "tags": "1011110001110111010111011010011010000100011100000101010010010000010101112111121121112221222121112212112211222222221122221121211112112121121212211111111111111111111111111", "positions_angstrom": [[4.516, 6.394, 10.281], [4.583, 10.281, 6.025], [5.666, 7.024, 12.713], [2.972, 5.41, 12.584], [0.748, 8.782, 11.301], [9.061, 5.327, 12.616], [7.96, 3.932, 8.41], [3.571, 0.845, 5.267], [2.392, 4.998, 7.529], [2.75, 3.656, 10.437], [5.75, 7.06, 9.47], [7.785, 8.121, 16.322], [2.43, 1.911, 5.784], [3.405, 10.276, 11.088], [4.339, 3.351, 10.185], [3.043, 0.708, 9.794], [4.439, 0.126, 7.628], [2.163, 4.196, 11.872], [9.932, 1.533, 7.283], [10.186, 6.039, 11.698], [9.063, 0.43, 11.182], [6.425, 8.454, 12.773], [4.771, 2.489, 8.805], [6.203, 9.828, 11.894], [8.05, 4.018, 10.082], [3.667, 1.329, 8.429], [3.056, 6.559, 9.643], [2.744, 3.464, 5.356], [8.448, 7.494, 6.582], [9.052, 3.025, 14.935], [5.814, 0.424, 12.984], [3.612, 7.319, 6.312], [3.825, 10.481, 17.842], [7.721, 10.218, 5.843], [0.664, 5.128, 5.663], [2.115, 6.365, 8.36], [6.062, 6.389, 8.05], [4.848, 2.594, 11.531], [2.249, 4.91, 5.904], [8.604, 1.15, 8.137], [9.87, 1.815, 5.679], [4.974, 4.828, 10.176], [2.318, 9.101, 11.286], [0.364, 8.565, 9.747], [9.361, 3.34, 5.342], [0.924, 1.578, 5.214], [7.606, 2.42, 7.952], [9.434, 7.773, 7.859], [8.337, 8.736, 5.541], [10.087, 7.278, 9.199], [4.711, 6.505, 7.19], [3.586, 4.475, 15.232], [7.852, 10.403, 7.456], [10.254, 9.977, 11.742], [9.651, 4.77, 6.085], [9.295, 4.494, 7.658], [0.636, 6.132, 8.855], [6.132, 10.405, 5.498], [3.072, 6.178, 5.256], [9.271, 6.561, 10.409], [4.128, 8.732, 5.726], [7.008, 7.414, 7.275], [8.808, 6.131, 5.751], [6.715, 4.896, 8.04], [2.352, 7.602, 7.321], [7.627, 10.177, 11.237], [8.712, 0.802, 5.1], [4.943, 9.764, 10.86], [2.51, 1.845, 7.411], [9.157, 0.877, 9.628], [6.583, 4.074, 15.719], [0.72, 4.803, 11.501], [7.934, 1.708, 23.791], [5.648, 4.755, 18.65], [8.125, 10.382, 19.786], [4.068, 10.069, 15.155], [7.868, 0.842, 14.432], [7.903, 3.459, 21.836], [7.786, 5.13, 18.182], [8.905, 9.259, 16.008], [0.249, 8.694, 23.864], [3.963, 8.874, 20.032], [3.956, 1.746, 20.095], [6.074, 6.58, 19.642], [4.058, 5.196, 22.321], [7.937, 8.7, 23.8], [7.901, 10.447, 21.844], [5.128, 6.14, 17.313], [5.178, 3.45, 22.024], [2.688, 1.701, 23.803], [7.906, 6.958, 21.835], [8.928, 2.916, 17.458], [-0.067, 6.953, 22.035], [2.44, 3.481, 19.692], [2.982, 7.449, 17.875], [9.153, 5.306, 20.256], [2.689, 8.691, 23.791], [6.647, 6.949, 23.417], [0.04, 1.052, 16.372], [9.313, 5.204, 22.322], [9.222, 1.743, 12.126], [0.343, 3.533, 19.225], [6.642, 3.454, 23.417], [2.654, 6.93, 21.843], [8.065, 6.856, 19.604], [2.688, 10.466, 19.672], [9.314, 8.699, 22.334], [2.648, 10.453, 21.846], [2.649, 3.441, 21.837], [2.687, 5.187, 23.797], [9.314, 1.702, 22.329], [0.247, 1.702, 23.859], [0.244, 5.202, 23.855], [6.645, 10.451, 23.425], [5.919, 10.506, 14.935], [4.069, 4.707, 19.924], [-0.074, 3.452, 22.038], [1.398, 10.448, 23.434], [5.498, 8.697, 23.848], [-0.073, 10.449, 22.051], [8.794, 3.478, 19.454], [8.539, 1.2, 16.36], [5.492, 5.2, 23.846], [4.687, 3.192, 17.412], [7.934, 5.208, 23.788], [8.42, 4.75, 16.215], [5.395, 1.494, 18.49], [8.942, 0.141, 18.054], [6.402, 1.083, 16.66], [1.397, 6.944, 23.428], [1.532, 6.294, 16.946], [1.006, 9.801, 19.085], [4.057, 1.701, 22.326], [8.951, 8.612, 20.186], [5.495, 1.707, 23.85], [9.022, 1.641, 20.251], [6.261, 10.376, 19.22], [4.065, 8.695, 22.324], [0.05, 9.39, 17.379], [5.173, 10.451, 22.04], [0.057, 7.41, 17.596], [1.398, 3.448, 23.425], [5.179, 6.946, 22.026], [6.628, 2.931, 19.176], [8.33, 2.287, 13.514], [7.706, 4.618, 11.713], [2.882, 10.642, 16.247], [3.905, 2.074, 12.936], [4.462, 7.197, 11.657], [2.004, 1.803, 18.641], [3.381, 5.892, 14.217], [8.141, 6.649, 15.748], [7.159, 3.341, 12.779], [6.375, 8.753, 15.806], [4.852, 2.184, 14.467], [7.49, 7.996, 17.95], [4.961, 6.651, 14.123], [4.873, 7.962, 18.241], [3.224, 0.55, 12.495], [0.461, 7.402, 12.15], [4.947, 3.513, 15.679], [2.118, 6.682, 15.089], [6.571, 5.872, 12.063], [2.197, 4.529, 17.867], [2.367, 2.985, 12.95], [0.034, 4.844, 16.357], [0.888, 2.882, 17.029], [1.644, 9.456, 16.255], [2.518, 1.826, 16.0]]}, "run_times": ["melt and quench of 2 cells with the learned potential PET-MAD, 64 runs (169 atoms): 3,075 to 6,263 s each on 4 vCPUs (AMD EPYC, Intel Xeon).", "r²SCAN relaxation, 128 runs (169 atoms): 196 to 2,552 s each on 16 vCPUs (AMD EPYC, Intel Xeon).", "HSE06 single point, 4 runs (169 atoms): 433 to 587 s each on 16 vCPUs (AMD EPYC)."]}